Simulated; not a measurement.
{"formula": "Mg2SnSiP4", "space_group": "I-4", "property": "vacancy", "of": {"defect": "Mg vacancy", "site": ["Mg", "2c", 0, 0.5, 0.25], "charge": 0}, "method": {"name": "r²SCAN supercell, relaxed in a fixed cell", "program": "dft", "known_error": "In 25 pure metals the vacancy's energy was 0.3 eV from the measured one on average and up to 1.1 eV off, and five vacancies other than O's in compounds with a gap were 0.2 to 1.1 eV too low; no alloy or metallic compound was checked, and of magnetic compounds only two oxides, whose O vacancies were 0.3 and 0.9 eV too high."}, "notes": ["It is in a supercell of 64 atoms that repeats every 11.6 Å.", "In the compound the chemical potential of Mg is at most its element's, and wherever it is lower, the vacancy costs less by as much.", "Only the neutral defect was calculated, though in a crystal with a gap a charged one may cost less.", "An element's sites are numbered in the order in which the structure lists them.", "The values leave out spin–orbit coupling.", "The remaining notes are on the crystal's structure and ground state.", "The gap in r²SCAN is typically 20 to 30% too narrow, by our tests."], "values": {"formation_energy_with_its_atom_put_in_its_element_eV": 4.29, "the_same_with_no_atom_moved_eV": 4.49, "element_as": "hcp Mg (space group P6_3/mmc)", "change_of_net_moment_muB": 0.0}, "structure": {"cell": {"a": 5.8, "c": 10.888}, "sites": [["Mg", "2a", 0, 0, 0], ["Mg", "2c", 0, 0.5, 0.25], ["Sn", "2b", 0, 0, 0.5], ["Si", "2d", 0, 0.5, 0.75], ["P", "8g", 0.2287, 0.273, 0.8661]], "relaxed_in": "r²SCAN", "starting_structure": "a calculated one from the Open Quantum Materials Database"}, "ground_state": {"method": "r²SCAN", "program": "dft", "energy_above_hull_meV_per_atom": 4, "magnetic_order": "none"}, "notes_on_the_results": {"notes": ["Of the sites that DFT relaxed, the cheapest is Mg2.", "Relaxing moves the nearest atoms: 4 P by between 0.23 Å inwards and 0.11 Å outwards.", "Some of its spins oppose each other, with up to 0.3 μB on one atom. The crystal's gap in r²SCAN is 1.97 eV, and the vacancy leaves 2.0 empty states in it, about 0.6 eV above the valence band.", "A learned potential (PET-OMat) gave DFT its first guesses, and found no other low minimum by pushing the atoms around this vacancy. Four further starting structures for DFT had a new bond between two of the vacancy's anions. One of those gave the lowest form, though those anions moved apart again. Also relaxed: Mg2 from its first guess, 0.09 eV higher (its largest move is P's 0.12 Å); Mg1 from a starting structure with bonded anions, 0.17 eV higher (its largest move is P's 0.27 Å); Mg1 from its first guess, 0.22 eV higher (its largest move is P's 0.13 Å); Mg1 from a starting structure with bonded anions, 0.34 eV higher."]}, "run_times": {"this_property": ["The learned potential PET-OMat, relaxations of a supercell with a vacancy (63 atoms, 2 defect positions): 31 s on 16 vCPUs (Intel Xeon).", "r²SCAN relaxation in a fixed cell, 13 runs (9 k-points): from 20 s (63 atoms, 5 steps) to 2.1 min (63 atoms, spin-polarised, 10 steps) on 16 vCPUs (AMD EPYC), summing to 12 min.", "r²SCAN single point, 28 runs (63 atoms, spin-polarised): from 23 s (9 k-points) to 82 s (16 k-points) on 16 vCPUs (AMD EPYC), summing to 20 min.", "r²SCAN single point, 2 runs (8 atoms): 8 s (72 k-points) and 9 s (128 k-points) on 4 vCPUs (AMD EPYC).", "Together these used 8.6 vCPU-hours.", "Its runs, timed or not, include those on the perfect crystal, but not any shared ones behind its element's energy."]}}